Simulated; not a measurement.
{"formula": "Ta2PdS5", "space_group": "C2/m", "property": "electric field gradients and quadrupole couplings", "method": {"name": "r²SCAN", "program": "dft", "known_error": "In our tests on 74 crystals, 83 quadrupole couplings of various elements lay typically 10% from the measured ones, and within 25% four times in five, though small ones can be far off."}, "notes": ["The gradients are for atoms at rest. Vzz is the tensor's principal value of largest size. A coupling is the size of eQVzz/h, for the isotope's tabulated quadrupole moment Q (Stone, IAEA, INDC(NDS)-0833, 2021). A site's number counts its element's sites in the structure's order.", "Spin–orbit coupling is left out, which can move the gradients at and beside Ta. In our tests it moved some heavy elements' by next to nothing, and Bi's in Bi₂Se₃ by over half."], "caution": "Some of these results are doubtful; see the notes after them.", "structure": {"cell": {"a": 12.497, "b": 3.298, "c": 15.737, "beta": 108.23}, "sites": [["Pd", "2a", 0, 0, 0], ["Pd", "2c", 0, 0, 0.5], ["Ta", "4i", 0.1443, 0, 0.3759], ["Ta", "4i", 0.4312, 0, 0.817], ["S", "4i", 0.0799, 0, 0.8839], ["S", "4i", 0.1686, 0, 0.1189], ["S", "4i", 0.2567, 0, 0.6893], ["S", "4i", 0.3526, 0, 0.4975], ["S", "4i", 0.4929, 0, 0.3094]], "relaxed_in": "r²SCAN", "starting_structure": "a guess, made by putting other elements into another crystal's structure, and relaxing or resizing it with learned potentials"}, "values": {"sites": {"Pd1": {"Vzz_1e21_V_per_m2": null}, "Pd2": {"Vzz_1e21_V_per_m2": null}, "Ta1": {"Vzz_1e21_V_per_m2": 3.57, "asymmetry": 0.58, "isotope": "181Ta", "quadrupole_coupling_size_MHz": 274, "highest_NQR_line_MHz": 56.6}, "Ta2": {"Vzz_1e21_V_per_m2": 20.8, "asymmetry": 0.73, "isotope": "181Ta", "quadrupole_coupling_size_MHz": 1591, "highest_NQR_line_MHz": 321}, "S1": {"Vzz_1e21_V_per_m2": 7.37, "asymmetry": 0.34, "Vzz_axis": "at 19° to its shortest bond (to Pd)", "isotope": "33S", "quadrupole_coupling_size_MHz": 12.4, "highest_NQR_line_MHz": 6.3}, "S2": {"Vzz_1e21_V_per_m2": 7.38, "asymmetry": 0.37, "Vzz_axis": "at 19° to its shortest bond (to Pd)", "isotope": "33S", "quadrupole_coupling_size_MHz": 12.4, "highest_NQR_line_MHz": 6.33}, "S3": {"Vzz_1e21_V_per_m2": -4.25, "asymmetry": 0.43, "Vzz_axis": "at 36° to its shortest bond (to Ta)", "isotope": "33S", "quadrupole_coupling_size_MHz": 7.13, "highest_NQR_line_MHz": 3.67}, "S4": {"Vzz_1e21_V_per_m2": 4.13, "asymmetry": 0.72, "Vzz_axis": "at 42° to its shortest bond (to Pd)", "isotope": "33S", "quadrupole_coupling_size_MHz": 6.94, "highest_NQR_line_MHz": 3.75}, "S5": {"Vzz_1e21_V_per_m2": 2.51, "asymmetry": 0.43, "Vzz_axis": "along b", "isotope": "33S", "quadrupole_coupling_size_MHz": 4.21, "highest_NQR_line_MHz": 2.17}}}, "ground_state": {"method": "r²SCAN", "program": "dft", "energy_above_hull_meV_per_atom": 3, "magnetic_order": "none"}, "notes_on_the_results": {"notes": ["In 10²¹ V/m², Vzz comes out as +1.07 (asymmetry 0.79) at Pd1 and −2.94 (asymmetry 0.17) at Pd2. That isn't given as a value, since it's what is left of large parts that cancel, on which our codes have disagreed.", "By Löwdin's projections, S1's p orbital along the axis of Vzz holds 1.40 electrons, and the two across it 1.52 each on average; S2's p orbital along the axis of Vzz holds 1.40 electrons, and the two across it 1.53 each on average; S3's p orbital along the axis of Vzz holds 1.56 electrons, and the two across it 1.44 each on average. These counts move charge from anions to cations, so they compare only between sites with like neighbours, and to about 0.03 electron. In our tests an imbalance of under 0.2 electron followed the gradient poorly.", "At Ta1 and Ta2, a coarser mesh of k-points may change the gradient by up to a quarter, or by 0.04 × 10²¹ V/m² where it is small.", "The remaining notes are on the crystal's structure and ground state.", "Learned potentials relaxed some other structures of this formula and put them higher, and DFT didn't calculate them, so one may still be lower."]}, "run_times": {"this_property": ["r²SCAN single point with electric field gradients, 2 runs (16 atoms): 16 s (375 k-points) and 27 s (720 k-points) on 16 vCPUs (AMD EPYC).", "r²SCAN single point (16 atoms, 375 k-points): 22 s on 16 vCPUs (AMD EPYC).", "Together these used 17 vCPU-minutes."]}}